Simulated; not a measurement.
{"formula": "Rb3Y2NpTe6", "space_group": "C2/m", "property": "refractive index and optical absorption", "method": {"name": "r²SCAN+rVV10 by independent particles, moved to HSE06's gap, without excitons, local fields, phonons or spin–orbit coupling", "program": "dft", "known_error": "We have no test on magnets, and in our tests on 54 other crystals with direct gaps over 1.2 eV, it missed the refractive index measured below the gap by 3% on average."}, "notes": ["In a magnet one shift for all transitions is crude, and those within an ion's own shell, which colour many such crystals, are missing. With Np, spin–orbit coupling could lower the edge by anything from almost nothing to about 1.2 eV, and no value from this spectrum is corrected for that. If p, d or f levels of Np and Te form a band edge, spin–orbit coupling mixes them, which can brighten a weak or forbidden transition, though not one that parity forbids, and can shrink the spread between polarisations. r²SCAN+rVV10 misplaces the f levels of Np, so the transitions from or to them are unreliable.", "Spin–orbit coupling, which is left out, splits a partly filled f shell, and may change the gap and this spectrum markedly.", "The onsets share the error of HSE06's gap. We have no test on such magnets, and in our tests on four magnetic dioxides of actinides HSE06 missed the measured gap by 0.3 eV on average.", "Coordinates of k are in the reciprocal axes of the conventional cell.", "The remaining notes are on the crystal's structure and ground state.", "A partly filled 5f shell has several states in r²SCAN, and a calculation can end in one that is up to 0.1 eV per atom above the lowest, with another gap and another ranking of the magnetic orders.", "The ground state's moments on neptunium are the spins alone, without the orbital moments that spin–orbit coupling brings. The real moments on neptunium, and their order, may be quite different, or they may vanish.", "With moments on an open 5f shell, the gap in r²SCAN+rVV10 was typically one to two thirds of HSE06's in our tests, both without spin–orbit coupling, which may narrow them.", "With spin–orbit coupling a gap in r²SCAN+rVV10 is usually too narrow, so it needn't be nearer the real one than the gap without.", "r²SCAN+rVV10 can choose the wrong magnetic order, or give one to a crystal that really has none."], "caution": "The crystal's structure or ground state is in some doubt; see the notes after the results.", "values": {"refractive_index_at_long_wavelengths": 2.39, "electronic_permittivity": 5.72, "refractive_index_at_589_nm": 2.65, "refractive_index_at_589_nm_by_polarisation": {"perpendicular to the ab plane": 2.44, "along b": 2.67, "along a": 2.81}, "birefringence_at_long_wavelengths": 0.184, "birefringence_at_589_nm": 0.374, "abbe_number": null, "onset_of_direct_absorption_at_1_per_μm_eV": 2.3, "onset_above_band_gap_eV": 0.63, "onset_of_direct_absorption_at_10_per_μm_eV": 3.04, "direct_absorption_at_589_nm_per_μm": 0, "efficiency_of_an_ideal_solar_cell_0.5_μm_thick_by_direct_absorption_percent": 11.3}, "structure": {"cell": {"a": 7.859, "b": 13.571, "c": 8.826, "beta": 107.15}, "sites": [["Rb", "2a", 0, 0, 0], ["Rb", "4g", 0, 0.3352, 0], ["Y", "4h", 0, 0.1667, 0.5], ["Np", "2d", 0, 0.5, 0.5], ["Te", "4i", 0.2277, 0, 0.7028], ["Te", "8j", 0.2383, 0.3305, 0.7039]], "relaxed_in": "r²SCAN+rVV10", "starting_structure": "a calculated one from the Alexandria database"}, "ground_state": {"method": "r²SCAN+rVV10", "program": "dft", "energy_above_hull_meV_per_atom": 2, "magnetic_order": "ferromagnetic", "kind_of_order_is_decided_in_this_method": false}, "notes_on_the_results": {"notes": ["Every transition is moved up by 0.90 eV, which makes the least direct gap 2.23 eV, as in HSE06. The band gap in HSE06 is 1.67 eV, and without phonons nothing is absorbed between the two.", "The transition across r²SCAN+rVV10's least direct gap, at the zone-boundary point k = (0.5, 0.5, −0.5), is weak: its Kane energy 2|p|²/m is 0.24 eV, as a mean over polarisations. The first transition at that point whose mean Kane energy is 1 eV or more lies 1.26 eV higher.", "Some polarisation reaches 1 per μm at 2.25 eV, and at 2.43 eV all of them do, a spread of 0.18 eV. The first polarisation lies along a and the last perpendicular to the ab plane, 87° apart.", "Up to 9 eV, the mean ε₂, smoothed by 0.1 eV, has peaks of 8.3 at 3.9 eV and 7.8 at 6.0 eV.", "The mean index rises by 0.2850 from 656 to 486 nm, for an Abbe number of 5.8, which doesn't count, since the crystal absorbs at or near those wavelengths.", "Sunlight (AM1.5G) offers 23.4 mA/cm² above the band gap of 1.67 eV, of which a film 500 nm thick on a mirror, with no reflection at its front, absorbs 9.1 by direct transitions. With only the radiative loss of a perfect absorber with that gap, a film's efficiency would be 11.3%. With so indirect a gap a real film also absorbs with a phonon's help, as silicon does, and could be far more efficient.", "The remaining notes are on the crystal's structure and ground state.", "The magnetic order is undecided, since the lowest states are too close to rank with confidence.", "The gap depends on the order: in r²SCAN+rVV10 and on the same k-points, another state, with opposed spins and no net moment, has a gap that is 0.10 eV wider.", "The magnetic order is in doubt, since the runs that ranked the orders may have filled the orbitals differently."]}, "run_times": {"this_property": ["HSE06 single point with band energies (12 atoms, 3×3×3 k-mesh, bands at 6 k-points, spin-polarised): 8.5 min on 16 vCPUs (Intel Xeon).", "HSE06 single point with band energies (12 atoms, 3×3×3 k-mesh, bands at 6 k-points, spin-polarised): 10 min on 32 vCPUs (Intel Xeon).", "PBEsol+U single point, 2 runs (12 atoms, 8 k-points, spin-polarised): 25 s to 7.0 min each on 4 vCPUs (Intel Xeon).", "PBEsol+U search for the lowest filling of the orbitals (12 atoms, 8 k-points, spin-polarised, light settings): 2.2 min on 4 vCPUs (Intel Xeon).", "r²SCAN+rVV10 single point with independent-particle optics, 2 runs (12 atoms, 100 k-points, spin-polarised): 3.0 min (1 k-point for the optics, 43 empty bands) and 21 min (98 empty bands, k·p interpolation between the k-points) on 16 vCPUs (Intel Xeon).", "Together these used 15 vCPU-hours."]}}